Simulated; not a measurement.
{"formula": "Cu4P3Se4", "space_group": "P-1", "property": "elastic stiffness", "method": {"name": "r²SCAN, from the stresses under strains of about 1% with the atoms relaxed, at 0 K", "program": "dft", "known_error": "In our tests of r²SCAN on semiconductors and insulators without moments, the bulk modulus was typically 6% from the measured one (167 crystals), and the shear modulus 4%, mostly too high (57)."}, "notes": ["The constants are the independent ones, in Voigt's notation, with x along a and y in the plane of a and b.", "The first three moduli are a polycrystal's, as Hill's means of Reuss's and Voigt's bounds, and they give the sound speeds and the Debye temperature. The hydrostatic bulk modulus is a single crystal's, in the limit of zero pressure. The minimum conductivity is Cahill's estimate of what vibrations alone would carry in the same solid fully disordered, at high temperature, and isn't the crystal's.", "An elastically stable crystal can still have unstable vibrations.", "The remaining notes are on the crystal's structure and ground state.", "r²SCAN puts Cu's and Ag's filled d levels too high, so such a compound's gap is typically 0.6 to 1.1 eV too narrow, and can close."], "values": {"bulk_modulus_GPa": 41.0, "shear_modulus_GPa": 24.1, "young_modulus_GPa": 60.5, "poisson_ratio": 0.25, "elastically_stable": true, "elastic_constants_GPa": {"C11": 93.2, "C12": 16.7, "C13": 19.6, "C22": 71.6, "C23": 32.2, "C33": 82.3, "C44": 29.4, "C55": 23.1, "C66": 18.0, "C14": -2.2, "C15": -8.8, "C16": 4.8, "C24": -7.7, "C25": -1.2, "C26": 7.5, "C34": -12.0, "C35": -2.4, "C36": 2.0, "C45": 2.8, "C46": -2.1, "C56": -6.0}, "density_g_per_cm3": 4.98, "hydrostatic_bulk_modulus_GPa": 39.4, "bulk_modulus_bounds_GPa": [39.4, 42.7], "shear_modulus_bounds_GPa": [22.2, 26.0], "universal_anisotropy_index": 0.93, "bulk_over_shear_modulus": 1.7, "young_moduli_along_x_y_z_GPa": [84.0, 55.3, 63.4], "linear_compressibilities_along_x_y_z_per_TPa": [8.02, 10.0, 7.33], "longitudinal_sound_speed_km_per_s": 3.83, "transverse_sound_speed_km_per_s": 2.2, "mean_sound_speed_km_per_s": 2.44, "debye_temperature_K": 268, "minimum_lattice_thermal_conductivity_W_per_m_K": 0.62}, "structure": {"cell": {"a": 6.439, "b": 7.077, "c": 10.609, "alpha": 73.28, "beta": 75.19, "gamma": 77.37}, "sites": [["Cu", "2i", 0.1144, 0.0857, 0.0931], ["Cu", "2i", 0.1472, 0.5102, 0.2572], ["Cu", "2i", 0.295, 0.7882, 0.6907], ["Cu", "2i", 0.3739, 0.1213, 0.2552], ["P", "2i", 0.096, 0.0255, 0.5678], ["P", "2i", 0.1527, 0.3932, 0.9779], ["P", "2i", 0.3328, 0.5604, 0.0466], ["Se", "2i", 0.1943, 0.8424, 0.2917], ["Se", "2i", 0.2315, 0.4522, 0.7527], ["Se", "2i", 0.2904, 0.275, 0.4373], ["Se", "2i", 0.2925, 0.878, 0.9089]], "relaxed_in": "r²SCAN", "starting_structure": "a calculated one from the Materials Cloud three-dimensional crystals database, as copied in the data set Massive Atomic Diversity"}, "ground_state": {"method": "r²SCAN", "program": "dft", "energy_above_hull_meV_per_atom": 7, "magnetic_order": "none"}, "run_times": {"this_property": ["r²SCAN relaxation in a fixed cell for the elastic constants, 8 runs (22 atoms, 60 k-points): from 2.2 min (6 steps) to 7.2 min (8 steps) on 4 vCPUs, summing to 25 min.", "r²SCAN relaxation in a fixed cell for the elastic constants, 3 runs (22 atoms, 60 k-points): from 27 s (4 steps) to 51 s (7 steps) on 16 vCPUs (AMD EPYC), summing to 2.0 min.", "r²SCAN relaxation in a fixed cell for the elastic constants, 2 runs (22 atoms, 60 k-points, 7 steps): 5 s each on one H100 GPU.", "Together these used 2.2 vCPU-hours and 10 s of an H100."]}}